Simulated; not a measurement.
{"formula": "ScNbIr2Sb2", "space_group": "Pmn2_1", "property": "surface energy and band edges", "of": {"face": "(1 0 0)", "termination": "ScNbIr2Sb2, with ScNbIr2Sb2 at 2.21 Å beneath it as cut"}, "method": {"name": "r²SCAN on a slab, with HSE06 for the band edges that are marked so", "program": "dft", "known_error": "In our tests on ten faces, ionisation energies were on average 0.4 eV off in HSE06 and 0.8 in r²SCAN, and up to 1.1 and 1.7 too low (MgO), and seven faces' affinities 0.3 and 0.4 eV off on average, and up to 0.9 and 1.2; the surface energy is untested."}, "notes": ["The band edges are the crystal's own, and leave out the face's states in the gap.", "The cut breaks 7.2 Ir–Sb (2.69 to 2.72 Å), 7.2 Nb–Sb (3.16 to 3.17 Å), 7.2 Sc–Sb (3.09 Å), 3.6 Nb–Ir (2.68 Å) and 3.6 Sc–Ir (2.74 Å) bonds per nm², for the two new faces together.", "The slab is bare and stoichiometric. A learned potential (PET-OMat) chose its cut and starting positions, from which r²SCAN relaxed it, with its middle held. A reconstruction may have been missed.", "The values leave out spin–orbit coupling."], "caution": "The crystal's structure or ground state is in some doubt; see the notes after the results.", "structure": {"cell": {"a": 4.424, "b": 8.835, "c": 6.245}, "sites": [["Sc", "2a", 0, 0.1246, 0], ["Nb", "2a", 0, 0.6238, 0.0133], ["Ir", "2a", 0, 0.3851, 0.2717], ["Ir", "2a", 0, 0.8622, 0.2421], ["Sb", "2a", 0, 0.1197, 0.4971], ["Sb", "2a", 0, 0.6308, 0.5179]], "relaxed_in": "r²SCAN", "starting_structure": "a calculated one from the Open Quantum Materials Database", "slab": {"atoms": 60, "thickness_A": 22.1, "surface_cell": {"a": 6.25, "b": 8.84, "gamma": 90.0}}}, "values": {"surface_energy_J_per_m2": 1.72, "ionisation_energy_eV": 4.17, "electron_affinity_eV": 3.56, "ionisation_energy_hse06_eV": 4.28, "electron_affinity_hse06_eV": 3.25, "gap_at_face_eV": 0.13, "empty_surface_states_below_conduction_bottom_eV": 0.49, "tensile_surface_stress_averaged_over_directions_N_per_m": 1.6, "outer_atoms_move_out_from_slab_middle_A": {"Sc": -0.02, "Nb": -0.17, "Ir": -0.19, "Sb": 0.17}}, "ground_state": {"method": "r²SCAN", "program": "dft", "energy_above_hull_meV_per_atom": 0, "magnetic_order": "none"}, "notes_on_the_results": {"notes": ["The band edges in HSE06 rest on its gap for the crystal, of 1.03 eV. In our tests on eight semiconductors of Ru or Ir, HSE06's gaps were 0.3 eV wider than measured on average, and r²SCAN's were the nearer in six.", "The remaining notes are on the crystal's structure and ground state.", "Without spin–orbit coupling, a narrow gap in r²SCAN of a compound of Sb, Te, Hg or Tl can be too wide as well as too narrow."]}, "run_times": {"this_property": ["The learned potential PET-OMat, first guess at the structure, which DFT may not use (12 atoms): 7 s on 4 vCPUs (AMD EPYC).", "The learned potential PET-OMat, screening and relaxations of candidate slabs, 3 runs (at most 128 atoms): from 32 s (1 face) to 4.1 min (13 faces) on 16 vCPUs, summing to 5.3 min.", "r²SCAN relaxation in a fixed cell, 7 runs (cell with vacuum): from 21 s (24 atoms, 20 k-points, 5 steps) to 5.4 min (72 atoms, 25 k-points, 6 steps) on 16 vCPUs (AMD EPYC), summing to 11 min.", "r²SCAN single point, 6 runs: from 20 s (12 atoms, 140 k-points) to 37 s (24 atoms, 35 k-points, cell with vacuum) on 4 vCPUs (AMD EPYC), summing to 2.5 min.", "r²SCAN single point, 13 runs: from 18 s (24 atoms, 96 k-points) to 3.3 min (72 atoms, 49 k-points, cell with vacuum) on 16 vCPUs (AMD EPYC), summing to 15 min.", "r²SCAN single point with band energies, 2 runs (cell with vacuum): 65 s (36 atoms, 35 k-points, bands at 26 k-points) and 2.2 min (60 atoms, 20 k-points, bands at 16 k-points) on 16 vCPUs (AMD EPYC).", "r²SCAN single point with band energies, 2 runs (12 atoms, bands at 1 k-point): 14 s (90 k-points) and 18 s (108 k-points) on 4 vCPUs (AMD EPYC).", "HSE06 single point with band energies (12 atoms, 90 k-points, bands at 3 k-points): 44 s on 16 vCPUs (AMD EPYC).", "HSE06 single point, 3 runs (cell with vacuum): from 62 s (24 atoms, 12 k-points) to 4.8 min (48 atoms, 9 k-points) on 16 vCPUs (AMD EPYC), summing to 7.6 min.", "Together these used 12 vCPU-hours.", "These runs were for 4 cuts of its faces together."]}}